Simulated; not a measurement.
{"formula": "CsNa2PSe4", "space_group": "I-42m", "property": "relaxed structure and formation energy", "method": {"name": "r²SCAN+rVV10", "program": "dft"}, "notes": ["A learned potential took the relaxation's first steps, and DFT finished it. No distortion of lower symmetry was looked for, except any that an order of spins or orbitals brings, so the crystal may be unstable against one.", "The hull is built from a list of measured and predicted phases of these elements, in the same method. Most of those were relaxed by a learned potential and then loosely by DFT, which in a few left the potential's cell as it was.", "The formation energy is relative to bcc Cs, bcc Na, black P (measured enthalpies usually start from red P or else from white P, which lies higher) and trigonal Se.", "Our list of phases has no other structure of this formula, so none was compared.", "The gap in r²SCAN+rVV10 is typically 20 to 30% too narrow, by our tests."], "structure": {"cell": {"a": 7.422, "c": 8.812}, "sites": [["Cs", "2a", 0, 0, 0], ["Na", "4d", 0, 0.5, 0.25], ["P", "2b", 0, 0, 0.5], ["Se", "8i", 0.1752, 0.1752, 0.3606]], "relaxed_in": "r²SCAN+rVV10", "before_relaxation": {"source": "a calculated one from the Alexandria database", "space_group": "I-42m", "cell": {"a": 7.528, "c": 9.09}, "sites": [["Cs", "2a", 0, 0, 0], ["Na", "4d", 0, 0.5, 0.25], ["P", "2b", 0, 0, 0.5], ["Se", "8i", 0.1735, 0.1735, 0.3616]]}}, "values": {"formation_energy_eV_per_atom": -0.944, "energy_above_hull_meV_per_atom": 27, "cohesive_energy_eV_per_atom": 3.12, "band_gap_eV": 2.07, "gap_is_direct": true, "least_direct_gap_eV": 2.07, "density_g_per_cm3": 3.6, "volume_Å3_per_atom": 30.34, "magnetic_order": "none", "dimensions_of_bonding": 3, "is_polar": false, "nearest_neighbours_Å": {"P–Se": 2.21, "Na–Se": 2.91, "Cs–Se": 3.62}, "neighbours": {"Cs": "8 Se (4 at 3.62 and 4 at 3.67 Å) [CsSe₈ triangular dodecahedron]", "Na": "4 Se at 2.91 Å [NaSe₄, with angles of 96 and 141°]", "P": "4 Se at 2.21 Å", "Se": "1 P at 2.21 Å, 2 Na at 2.91 Å and 2 Cs at 3.62 and 3.67 Å"}, "lowest_mixture_of_other_formulas": [{"formula": "Na3PSe4", "space_group": "P-42_1c", "share_of_atoms": 0.667, "formation_energy_eV_per_atom": -0.905, "structure_is_by_analogy": true}, {"formula": "Cs3PSe4", "space_group": "Pnma", "share_of_atoms": 0.333, "formation_energy_eV_per_atom": -1.103, "structure_is_from": "the Materials Project"}], "energy_above_that_mixture_meV_per_atom": 27}, "notes_on_the_results": {"notes": ["Through its 4 Se, Na shares corners with 4 Na (Na–Se–Na 129°) and 4 P. Through its 4 Se, P shares corners with 8 Na. That count leaves out Cs.", "No moments survive from a start with parallel spins.", "The band gap is direct, at the zone-boundary point k = (0, 0, 1). Here k is in the reciprocal axes of the conventional cell."], "on_the_method": {"known_error": "On compounds with a large volume per atom in our tests, it missed measured formation enthalpies by 0.06 eV per atom and volumes by 1.7% on average. Its competing phases and elements may have used any of our builds. Put on one zero, their energies agreed within 0.13 meV per atom in nine of ten, but about one magnetic run in fifty ended in another state."}}, "run_times": {"relaxation_and_ground_state": ["The learned potential PET-MAD, first guess at the structure, which DFT may not use (8 atoms): 15 s on 4 vCPUs (AMD EPYC).", "r²SCAN+rVV10 single point, 2 runs (8 atoms): 15 s (192 k-points) and 18 s (45 k-points, spin-polarised) on 4 vCPUs (Intel Xeon).", "r²SCAN+rVV10 relaxation (8 atoms, 45 k-points, 5 steps): 21 s on 4 vCPUs (Intel Xeon).", "r²SCAN+rVV10 single point with band energies, 2 runs (8 atoms, 45 k-points): 12 s (bands at 3 k-points) and 22 s (bands at 34 k-points) on 4 vCPUs (Intel Xeon).", "Together these used 6.9 vCPU-minutes."]}}